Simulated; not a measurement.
{"formula": "Zn9GaAl2", "space_group": "P4/mmm", "property": "relaxed structure and formation energy", "method": {"name": "r²SCAN", "program": "dft", "known_error": "On alloys and other crystals with few anions or none in our tests, it missed measured formation enthalpies by 0.05 eV per atom and volumes by 1.5% on average. Its competing phases and elements may have used any of our builds. Put on one zero, their energies agreed within 0.13 meV per atom in nine of ten, but about one magnetic run in fifty ended in another state."}, "notes": ["A learned potential took the relaxation's first steps, and DFT finished it. No distortion of lower symmetry was looked for, except any that an order of spins or orbitals brings, so the crystal may be unstable against one.", "The hull is built from a list of measured and predicted phases of these elements, in the same method. Most of those were relaxed by a learned potential and then loosely by DFT, which in a few left the potential's cell as it was.", "The states at the Fermi level are averaged over about 0.1 eV.", "A label such as Zn1 counts that element's sites, in the structure's order.", "The formation energy is relative to hcp Zn, α-Ga and fcc Al.", "Our list of phases has no other structure of this formula, so none was compared."], "caution": "Some of these results are doubtful; see the notes after them.", "structure": {"cell": {"a": 3.906, "c": 11.735}, "sites": [["Zn", "1a", 0, 0, 0], ["Zn", "2e", 0, 0.5, 0.5], ["Zn", "2g", 0, 0, 0.3339], ["Zn", "4i", 0, 0.5, 0.1687], ["Ga", "1c", 0.5, 0.5, 0], ["Al", "2h", 0.5, 0.5, 0.3345]], "relaxed_in": "r²SCAN", "before_relaxation": {"source": "a calculated one from the Alexandria database", "space_group": "P4/mmm", "cell": {"a": 3.974, "c": 11.904}, "sites": [["Zn", "1a", 0, 0, 0], ["Zn", "2e", 0, 0.5, 0.5], ["Zn", "2g", 0, 0, 0.3349], ["Zn", "4i", 0, 0.5, 0.1687], ["Ga", "1c", 0.5, 0.5, 0], ["Al", "2h", 0.5, 0.5, 0.3352]]}}, "values": {"formation_energy_eV_per_atom": 0.048, "energy_above_hull_meV_per_atom": 48, "cohesive_energy_eV_per_atom": 1.89, "band_gap_eV": 0.0, "states_at_fermi_level_per_eV_per_atom": 0.29, "unenhanced_sommerfeld_coefficient_mJ_per_K2_per_mol_of_atoms": 0.69, "density_g_per_cm3": 6.6, "volume_Å3_per_atom": 14.92, "magnetic_order": "none", "dimensions_of_bonding": 3, "is_polar": false, "nearest_neighbours_Å": {"Zn–Al": 2.75, "Zn–Zn": 2.75, "Zn–Ga": 2.76}, "neighbours": {"Zn1": "4 Ga at 2.76 Å and 8 Zn at 2.78 Å [cuboctahedron]", "Zn2": "4 Al at 2.75 Å and 8 Zn at 2.76 Å [cuboctahedron]", "Zn3": "8 Zn (4 at 2.75 and 4 at 2.76 Å) and 4 Al at 2.76 Å [cuboctahedron]", "Zn4": "8 Zn (2 at 2.75, 4 at 2.76 and 2 at 2.78 Å), 2 Al at 2.76 Å and 2 Ga at 2.78 Å [cuboctahedron]", "Ga": "12 Zn (4 at 2.76 and 8 at 2.78 Å) [cuboctahedron]", "Al": "12 Zn (4 at 2.75 and 8 at 2.76 Å) [cuboctahedron]"}, "shortest_distances_of_other_pairs_Å": {"Al–Al": 3.89, "Ga–Ga": 3.91, "Ga–Al": 3.92}, "lowest_mixture_of_other_formulas": [{"formula": "Zn", "share_of_atoms": 0.75}, {"formula": "Al", "share_of_atoms": 0.167}, {"formula": "Ga", "share_of_atoms": 0.083}], "energy_above_that_mixture_meV_per_atom": 48}, "notes_on_the_results": {"notes": ["In a separate calculation of its elastic constants at 0 K, a strain lowered the structure's energy, so it came out mechanically unstable. These values are for it undistorted.", "The relaxed crystal is itself among the listed phases, one from Alexandria.", "No lower state came from starting with parallel spins."]}, "run_times": {"relaxation_and_ground_state": ["The learned potential PET-MAD, first guess at the structure, which DFT may not use (12 atoms): 11 s on 4 vCPUs (AMD EPYC).", "r²SCAN single point, 5 runs (12 atoms): from 9 s (243 k-points, light settings) to 15 s (486 k-points) on 4 vCPUs (AMD EPYC), summing to 61 s.", "r²SCAN relaxation, 2 runs (12 atoms): 8 s (196 k-points, 5 steps) and 10 s (486 k-points, 4 steps) on 16 vCPUs (AMD EPYC).", "r²SCAN single point with band energies (12 atoms, 256 k-points, bands at 126 k-points): 10 s on 16 vCPUs (AMD EPYC).", "Together these used 12 vCPU-minutes."]}}